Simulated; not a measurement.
{"formula": "ZnVO3F", "space_group": "P2_1/m", "property": "effective masses", "method": {"name": "r²SCAN without spin–orbit coupling or phonons, as the bare bands' conductivity masses, averaged over each edge's carriers at 300 K", "program": "The DFT code and BoltzTraP2 26.3.1"}, "notes": ["A carrier's mass is the harmonic mean over directions.", "The distance to the next band is the least at one k-point, among the states within 0.1 eV of the edge.", "Coordinates of k are in the reciprocal axes of the conventional cell.", "The remaining notes are on the crystal's structure and ground state.", "In our tests on thirteen oxides of pentavalent V, the gap in r²SCAN was from 13% narrower than the measured one to 30% wider, and more often wider."], "caution": "Some of these results are doubtful; see the notes after them.", "values": {"electron_mass_mₑ": 5.4, "electron_masses_by_direction_mₑ": {"along b": 3.3, "at 2° from [10−1]": 5.1, "along [101]": 18}, "electron_density_of_states_mass_mₑ": 5.5, "effective_density_of_conduction_states_at_300_K_per_cm3": 3.2e+20, "conduction_bottom_at": "zone-boundary point k = (0.5, 0, −0.5)", "distance_to_the_next_conduction_band_eV": 0.05, "hole_mass_mₑ": 3.4, "hole_masses_by_direction_mₑ": {"at 4° from [10−1]": 2.1, "along b": 3.4, "along [101]": 9.5}, "hole_density_of_states_mass_mₑ": 11, "effective_density_of_valence_states_at_300_K_per_cm3": 9.3e+20, "valence_top_at": "near k = (0.5, 0.46, −0.5)", "distance_to_the_next_valence_band_eV": 0.0}, "structure": {"cell": {"a": 6.295, "b": 3.408, "c": 6.534, "beta": 111.3}, "sites": [["Zn", "2e", 0.1566, 0.25, 0.2056], ["V", "2e", 0.3214, 0.25, 0.7804], ["O", "2e", 0.0958, 0.25, 0.8798], ["O", "2e", 0.1893, 0.25, 0.5165], ["O", "2e", 0.5835, 0.25, 0.147], ["F", "2e", 0.6437, 0.25, 0.7385]], "relaxed_in": "r²SCAN", "starting_structure": "a calculated one from the Open Quantum Materials Database"}, "ground_state": {"method": "r²SCAN", "program": "dft", "energy_above_hull_meV_per_atom": 15, "magnetic_order": "none"}, "notes_on_the_results": {"notes": ["HSE06 puts the valence top near k = (0, 0.28, 0), so the holes' masses may differ from these.", "The remaining notes are on the crystal's structure and ground state.", "The crystal's relaxation began in space group P-1 with 12 atoms in the primitive cell, and ended within 0.03 Å of the higher symmetry of space group P2_1/m."], "on_the_method": {"known_error": "We have no test on bands as narrow as its electrons' and holes', whose masses depend strongly on the functional, and whose real carriers often hop as small polarons."}}, "run_times": {"this_property": ["r²SCAN single point with band energies, 5 runs (12 atoms, 80 k-points): from 8 s (bands at 320 k-points) to 12 s (bands at 292 k-points) on 16 vCPUs (AMD EPYC), summing to 47 s.", "r²SCAN single point with band energies (12 atoms, 80 k-points, bands at 1 k-point): 8 s on 4 vCPUs (AMD EPYC).", "BoltzTraP2, band interpolation and Boltzmann transport (12 atoms, 7 bands, 739 irreducible k-points): 18 s on 4 vCPUs (AMD EPYC).", "Together these used 14 vCPU-minutes."]}}